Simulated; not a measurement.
{"step": "AlFI* → AlI* + F*", "face": "D0₂₃-ZrAl₃(110)", "about": "Part of a network of reactions for the thermal atomic layer deposition of ZrAl3 on itself. The slab was cut from the crystal at rev-vdW-DF2's lattice (a = 4.007, c = 17.296 Å), and is 8.6 Å thick, with its lowest 57% of atoms held and Al outermost. In rev-vdW-DF2 it had the lowest surface energy of 26 endings of 5 low-index faces that aren't polar, each in its smallest cell, at chemical potentials midway between those of the film's equilibria with its two neighbouring solids. In rev-vdW-DF2's tests of this slab with Cl, CO and an adatom, a finer k-mesh than the energies' moved an energy of adsorption by up to 0.03 eV (1.9%), a wider cell (where the site was the same) by 0.01 eV (0.7%), and more held layers by 0.05 eV (3.6%), where the percentages are of those energies' mean size. The film is taken to be this form of the crystal, though it may grow in another, or be amorphous.", "method": "Plane-wave PAW DFT in our DFT code. rev-vdW-DF2 made the structures and vibrations, from starts that learned potentials proposed, and r²SCAN+rVV10, optB88-vdW and RPBE are single points on those structures. optB88-vdW is close kin to rev-vdW-DF2, so their agreement shows little, and RPBE has no dispersion, so it binds large fragments too weakly. A star marks what is adsorbed. Each fragment is alone in its cell on a clean face, where a film that grows is crowded and rough. Energies are electronic, with no zero-point energy unless they say so. The slab is Al66Zr18, with its lowest 48 atoms held, in a cell of 1.47 nm² by 25 Å, with a dipole correction. Its k-mesh is 2×2 shifted for structures and 3×3 shifted for energies, which are extrapolated from a Gaussian smearing of 0.2 eV. Each energy had a search for lower electronic states. rev-vdW-DF2's also tested for a magnet, and the other methods have spin only where it found one. Wavenumbers are with the slab held still, so by the reduced mass the stretch of a bond to one of its atoms is too low, by up to about half where that atom is much the lighter. Reactants and products are each at their lowest found, and apart, from runs that aren't among those timed here. Atoms count as bonded within 1.22 times the sum of their covalent radii plus 0.1 Å, and hollows of different stacking aren't told apart.", "search": "The learned potential PET-MAD began 18 scans and 40 guesses with the bonds half made, and refined the lowest, which it also tried at 24 other places. Another learned potential climbed from 32 copies of the lowest tops. DFT tried 3 of the lowest paths, and a lower one may exist. Moves between sites and conformers are taken to be faster than the step. One calculator jumped between all these structures, which is the likely cause of any warning on its trajectory's energy.", "known_errors": ["Against 15 barriers of small molecules on Ru, Rh, Ir and NiAl, derived from measurements (three are those of functionals that match molecular beams, one of them RPBE), the mean absolute error was 0.41 eV (46% of the mean size) in rev-vdW-DF2, 0.50 (55%) in r²SCAN+rVV10, 0.35 (39%) in optB88-vdW and 0.16 (18%) in RPBE. On average rev-vdW-DF2 put the 7 from the gas 0.56 eV (77%) too low, the 5 splittings on the surface 0.29 eV (31%) too low and the 3 recombinations 0.28 eV (22%) too high. In rev-vdW-DF2, 29 differences between them of over 0.2 eV (0.87 on average) were 58% off, and 86% had the right sign. So rev-vdW-DF2 missed our pass mark (0.2 eV and 25%, with differences under 50% off and 85% right in sign). RPBE met it. Trends between faces are barely tested. No measured case had a halogen, a precursor or a large ligand, or was on Mo or a silicide.", "In all 26 whole reactions that were checked against tabulated enthalpies (of metal halides, carbonyls and RuO₄), all four methods put the way from the gaseous precursor to the film too far uphill, by a mean 1.6 to 1.9 eV a molecule (47% to 57% of the mean size). Their spread doesn't show this error, and how it's shared among the steps is unknown.", "A random 162 steps were searched again on PET-MAD alone, about three times as hard and from another seed. In rev-vdW-DF2 its top was over 0.1 eV lower (about 14% of a typical barrier) in 24, and that much higher in 11. Only 10 of the lower ones were converged saddles that lead to the products, and those were at most 0.5 eV lower.", "As a test of the program alone, VASP made r²SCAN+rVV10 single points on the same structures for 1099 steps of smaller fragments without spin. Its barriers differed from our DFT code's by a mean 0.004 eV (0.6% of their mean size), and by at most 0.03."], "outcome": "The top is a saddle that was converged on DFT's forces, with a negative curvature along its mode. DFT relaxations from its two sides gave the structures before and after it. Those could stop at 0.05 eV/Å, so either may be a shelf and no true minimum.", "top_above_the_reactants_eV": {"rev-vdW-DF2": 0.5, "r²SCAN+rVV10": 0.56, "optB88-vdW": 0.5, "RPBE": 0.43, "range": "0.13 eV, 26% of their mean size (0.06 eV without RPBE)"}, "reaction_energy_eV": {"rev-vdW-DF2": 0.23, "r²SCAN+rVV10": 0.18, "optB88-vdW": 0.26, "RPBE": 0.21, "range": "0.08 eV, 36% of their mean size (0.08 eV without RPBE)", "signs": "agree"}, "rates": {"about": "By transition-state theory, at kT/h over the highest in free energy of the top and the two sides, with no tunnelling, diffusion or count of equivalent paths. Where two fragments meet, a constant is per site, and is to be multiplied by both coverages. The adsorbate's atoms vibrate harmonically on a rigid slab, with imaginary modes and those under 50 cm⁻¹ raised to that, which understates the entropy of what is loosely bound.", "°C": [200, 300, 400], "forward": {"rev-vdW-DF2_zero_point_change_to_the_top_eV": -0.02, "rev-vdW-DF2_prefactor_over_the_top_at_300_°C_per_s": "8.3e+12", "log10_rate_constant_per_s": {"rev-vdW-DF2": [7.8, 8.7, 9.3], "r²SCAN+rVV10": [7.1, 8.1, 8.9], "optB88-vdW": [7.7, 8.7, 9.3], "RPBE": [8.5, 9.3, 9.9], "range": [1.4, 1.2, 1.0], "range_without_RPBE": [0.7, 0.6, 0.4]}}, "backward": {"rev-vdW-DF2_zero_point_change_to_the_top_eV": -0.01, "rev-vdW-DF2_prefactor_over_the_top_at_300_°C_per_s": "7.4e+12", "log10_rate_constant_per_s": {"rev-vdW-DF2": [10.1, 10.6, 10.9], "r²SCAN+rVV10": [8.9, 9.6, 10.1], "optB88-vdW": [10.3, 10.8, 11.1], "RPBE": [10.6, 11.0, 11.3], "range": [1.7, 1.4, 1.2], "range_without_RPBE": [1.4, 1.2, 1.0]}}}, "in_rev-vdW-DF2": {"apart": {"AlFI*": "Al to 4 Al and 1 Zr; F to 1 Al", "AlI*": "Al to 5 Al", "F*": "F to 2 Al"}, "along_the_path": {"before": {"eV_against_the_top_on_the_structures_mesh": -0.45, "parting_Al1–F2_Å": 1.84, "bonded": "Al to 4 Al and 1 Zr; F to 1 Al"}, "top": {"eV_against_the_top_on_the_structures_mesh": 0.0, "parting_Al1–F2_Å": 3.45, "bonded": "Al to 3 Al and 1 Zr; F to 1 Al"}, "after": {"eV_against_the_top_on_the_structures_mesh": -0.23, "parting_Al1–F2_Å": 3.95, "bonded": "Al to 3 Al and 1 Zr; F to 2 Al"}}, "at_the_top": {"bonds_to_the_slab_Å": {"Al1–Zr(s)": [2.67], "Al1–Al(s)": [2.78, 2.8, 3.1], "F2–Al(s)": [1.72]}, "own_bonds_Å": {"Al1–I3": 2.5}, "bader_charge_e": -1.15, "bader_charges_e": {"Al1": 0.45, "F2": -0.92, "I3": -0.69}, "work_function_eV": {"clean": 4.21, "with_it": 4.58}, "d_band_centre_of_the_bonded_atoms_when_clean_eV": 1.24, "largest_move_of_a_slab_atom_Å": 0.2, "wavenumbers_cm-1": "59i 13 17 79 99 109 171 409 519", "structure_Å": "Al1 0.00 0.00 1.14; F2 -3.40 -0.32 1.66; I3 0.67 0.01 3.54; Zr(s) -0.46 -0.24 -1.48; Al(s) -1.01 2.37 0.05; Al(s) -2.92 0.34 0.14; Al(s) 2.22 -0.82 -0.32"}}, "run_times": ["a search for a fragment's poses with the learned potential PET-MAD (87 atoms): 559 s on 16 vCPUs (AMD EPYC).", "a search for a step's saddles with the learned potential PET-MAD (87 atoms): 621 s on 16 vCPUs (Intel Xeon).", "rev-vdW-DF2 search for a saddle and its ends in our DFT code, with the learned potential PET-MAD choosing the steps, 2 runs (87 atoms): 321 to 681 s each on 16 vCPUs (AMD EPYC, Intel Xeon).", "rev-vdW-DF2 relaxation of a slab in our DFT code (84 atoms): 34 s on 16 vCPUs (Intel Xeon).", "rev-vdW-DF2 single point on a slab in our DFT code, with a search for lower electronic states, 3 runs (84 to 87 atoms): 63 to 272 s each on 16 vCPUs (AMD EPYC, Intel Xeon).", "r²SCAN+rVV10 single point on a slab in our DFT code, with a search for lower electronic states, 2 runs (84 to 87 atoms): 99 to 188 s each on 16 vCPUs (AMD EPYC, Intel Xeon).", "optB88-vdW single point on a slab in our DFT code, with a search for lower electronic states, 2 runs (84 to 87 atoms): 42 to 56 s each on 16 vCPUs (AMD EPYC).", "RPBE single point on a slab in our DFT code, with a search for lower electronic states, 2 runs (84 to 87 atoms): 31 to 69 s each on 16 vCPUs (AMD EPYC, Intel Xeon).", "searches for saddles and their ends with a learned potential, and not DFT (87 atoms): 25 s on one shared H100.", "rev-vdW-DF2 force constants of an adsorbate by finite differences in our DFT code (87 atoms): 409 s on 16 vCPUs (Intel Xeon)."]}